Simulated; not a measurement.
{"formula": "ErPtIn", "space_group": "P-62m", "property": "surface energy and work function", "of": {"face": "(1 1 -2 1)", "terminations": ["PtIn, with Er at 0.48 Å beneath it as cut", "2 Pt, with 2 Er at 0.25 Å beneath it as cut"]}, "method": {"name": "r²SCAN on a slab", "program": "our DFT code", "known_error": "In our r²SCAN tests, work functions were 0.2 eV too low on average and up to 0.7 (37 faces of 16 crystals), and five elements' mean surface energies within 21% of measurement; compounds' are untested."}, "notes": ["The surface stress is rough: in our test on one face of a metal, it went from 0.8 to 1.9 N/m with the mesh and the thickness.", "The slab's two sides differ, so its energy and stress are their means, and any pair of numbers is in the order of the terminations.", "The slab is bare and stoichiometric. A learned potential (PET-OMat) chose its cut and starting positions, from which r²SCAN relaxed it, with its middle held. A reconstruction may have been missed, and no other thickness was tried.", "The values leave out spin–orbit coupling.", "The remaining notes are on the crystal's structure and ground state.", "Er is calculated as trivalent, with its 4f electrons held in the core, so their moment and levels are left out. Its PAW file is pslibrary's, regenerated with an added f projector that was set by agreement with VASP.", "The ground state's values with spin–orbit coupling are our DFT code's without it, plus the changes that VASP finds in r²SCAN, since our DFT code can't add it with our PAW files that hold 4f electrons in the core."], "caution": "The crystal's structure or ground state is in some doubt; see the notes after the results.", "values": {"mean_surface_energy_J_per_m2": 1.2, "work_function_eV": [4.13, 3.77], "mean_tensile_surface_stress_averaged_over_directions_N_per_m": 1.4, "outer_atoms_move_out_from_slab_middle_A": [{"Pt": -0.11, "In": 0.15}, {"Pt": -0.29}]}, "structure": {"cell": {"a": 7.597, "c": 3.804}, "sites": [["Er", "3f", 0.4054, 0, 0], ["Pt", "1a", 0, 0, 0], ["Pt", "2d", "1/3", "2/3", 0.5], ["In", "3g", 0.7382, 0, 0.5]], "relaxed_in": "r²SCAN", "starting_structure": "a measured one from the Crystallography Open Database", "slab": {"atoms": 36, "thickness_A": 10.8, "surface_cell": {"a": 8.5, "b": 8.5, "gamma": 101.5}}}, "ground_state": {"method": "r²SCAN", "program": "our DFT code", "energy_above_hull_meV_per_atom": 0, "magnetic_order_without_4f_moments": "none"}, "notes_on_the_results": {"notes": ["The cut breaks 12.7 Er–In (3.16 to 3.31 Å), 9.9 Er–Pt (2.99 to 3.08 Å) and 7.1 Pt–In (2.75 to 2.84 Å) bonds per nm², for the two new faces together.", "Another cut of this face gives 1.27 J/m², as the mean of its two sides.", "The remaining notes are on the crystal's structure and ground state.", "Learned potentials relaxed some other structures of this formula and put them higher, and DFT didn't calculate them, so one may still be lower."]}, "run_times": {"this_property": ["The learned potential PET-OMat, first guess at the structure, which DFT may not use (9 atoms): 13 s on 4 vCPUs (Intel Xeon).", "The learned potential PET-OMat, screening and relaxations of candidate slabs, 3 runs (at most 112 atoms): from 22 s (1 face) to 3.8 min (10 faces) on 16 vCPUs, summing to 4.8 min.", "Our DFT code, r²SCAN relaxation in a fixed cell, 4 runs (cell with vacuum): from 27 s (27 atoms, 25 k-points, 4 steps) to 5.3 min (72 atoms, 15 k-points, 5 steps) on 16 vCPUs (AMD EPYC), summing to 7.4 min.", "Our DFT code, r²SCAN single point, 5 runs: from 32 s (18 atoms, 120 k-points, cell with vacuum) to 6.2 min (72 atoms, 28 k-points, cell with vacuum) on 16 vCPUs (AMD EPYC), summing to 11 min.", "Our DFT code, r²SCAN single point, 3 runs (9 atoms): from 31 s (1,152 k-points) to 1.9 min (1,225 k-points) on 4 vCPUs (AMD EPYC), summing to 4.2 min.", "Together these used 6.5 vCPU-hours.", "These runs were for 4 cuts of its faces together."]}}